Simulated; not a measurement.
{"formula": "CaAuCd", "space_group": "Pnma", "property": "optical response and colour of a metal", "method": {"name": "r²SCAN", "program": "dft", "known_error": "In our tests on 21 metals, its reflectance near 633 nm missed the measured one by 4 percentage points in the median, but by 19 to 28 in copper, TiN and AuAl₂, and in an earlier test by 38 in VN."}, "notes": ["The spectrum is that of independent particles, without local fields or spin–orbit coupling. The free electrons' damping isn't calculated, but taken as 0.1 eV. The transitions between bands are smeared by 0.1 eV, and their lifetimes, which would smooth peaks and dips, are left out.", "A reflectance is a flat surface's at normal incidence, and the colour is that of its mirror reflection in daylight. They and ε are means over polarisations. The film is free-standing and has that mean ε, and the sunlight is AM1.5G. The sphere is far smaller than the wavelength, and a value for a range is a mean over photon energy. The dip is the lowest clear local minimum from 390 to 750 nm, and its place is only rough.", "r²SCAN puts the filled d bands of Au too high, so any transitions from them begin too low, in a true metal by some tenths of an eV.", "The lowest plasmon is taken as the first energy at which ε₁ rises through zero with an ε₂ under 2, or under 5 if that zero is sharp. The strongest peak of energy loss can lie far higher. Over 8 eV ε₁ often grazes zero, so the plasmon can be many eV wide, and another zero could have counted. Its energy hasn't been tested against measurement."], "structure": {"cell": {"a": 7.369, "b": 4.352, "c": 8.802}, "sites": [["Ca", "4c", 0.0424, 0.25, 0.1809], ["Au", "4c", 0.251, 0.25, 0.8704], ["Cd", "4c", 0.1412, 0.25, 0.5599]], "relaxed_in": "r²SCAN", "starting_structure": "a calculated one from the Materials Project"}, "values": {"unscreened_plasma_energy_of_free_electrons_eV": 4.5, "least_unscreened_plasma_energy_over_polarisations_eV": 4.18, "polarisation_of_plasmon_and_onset": "along b", "lowest_plasmon_eV": 8.11, "interband_onset_eV": null, "reflectance_percent": {"450 nm": 64, "550 nm": 65, "633 nm": 56, "650 nm": 57}, "permittivity_at_633_nm": {"ε1": -4.7, "ε2": 15}, "dip_in_reflectance": {"wavelength_nm": 630, "reflectance_percent": 56}, "interband_ε2": {"0.5 eV": 64, "0.75 eV": 44, "1 eV": 39, "1.25 eV": 22, "1.5 eV": 17, "2 eV": 15, "3 eV": 5.6, "5 eV": 4.5}, "plasmonic_quality_−ε1/ε2_at_633_nm": 0.32, "colour_CIELAB": {"L*": 83, "a*": -4, "b*": -1, "C*": 4}, "sunlight_absorbed_by_an_opaque_piece_percent": 33, "daylight_through_a_10_nm_film_percent": 27, "width_of_hyperbolic_range_eV": 0.0, "absorption_of_a_small_sphere_in_water_um2_per_um3": {"400 to 700 nm": 24, "700 to 1350 nm": 5.5}, "mean_interband_ε2_from_800_to_2500_nm": 35}, "ground_state": {"method": "r²SCAN", "program": "dft", "energy_above_hull_meV_per_atom": 0, "magnetic_order": "none"}, "notes_on_the_results": {"notes": ["The free electrons' plasma energy is 4.50 eV (4.2 along a, 4.8 along b and 4.5 along c). The plasmon is given for light polarised along b, where the crystal conducts best. That polarisation's ε₁ first rises through zero at 4.42 eV, but with an ε₂ of 3.5 that is too damped to count as a plasmon. With such a loss a zero counts only if its width is under a fifth of its energy, and this one's width is 1.75 eV. The lowest zero that is sharp, or has little loss, is the plasmon at 8.11 eV.", "Up to 8 eV, the mean ε₂ of the transitions between bands has a local peak of 5.1 at 5.5 eV. For light polarised along b, the ε₂ of the transitions between bands is already over 1 at 0.3 eV, the lowest energy that is looked at, so no onset is given. A clear window, in which it stays under 1 just above the plasmon, is looked for only where the plasmon lies under 5 eV.", "At 633 nm, by axis, ε is −9.4 + 16i along a, −4.7 + 14i along b and 0.05 + 14i along c. Depending on the polarisation, it reflects 64% along a, 56% along b and 48% along c, a contrast of 16 points.", "Between 0.5 and 5 eV, a small sphere of it in water absorbs with its most prominent peak at 3.91 eV, where its cross-section for each volume is 108 μm² per μm³ and ε is −2.7 + 2.7i for the polarisation that absorbs most. The sphere's plasmon needs ε₁ near −3.5 and a small ε₂.", "From 5.04 eV to 5.47 eV, ε₁ is negative for one polarisation and positive for another, and that is the widest of several such stretches. But to count as hyperbolic it has to be larger in size than ε₂ in both, and no such range is 0.05 eV wide. Within that stretch it comes nearest at 5.28 eV, where ε is 0.38 + 4.4i along a, −0.46 + 4.8i along b and 0.31 + 5.2i along c."]}, "run_times": {"this_property": ["r²SCAN single point with independent-particle optics (12 atoms, 224 k-points, 99 empty bands): 73 min on 4 vCPUs (AMD EPYC)."]}}